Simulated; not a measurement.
{"formula": "Na7Fe3O8", "space_group": "P-1", "property": "Bader charges", "method": {"name": "r²SCAN+U (U = 2.5 eV on Fe), with Bader's analysis of the density", "program": "our DFT code", "known_error": "In our tests on over 100 crystals, our DFT code's and VASP's mean charges of an element differed by 0.01 e in the median, and by about 0.3 e at most, in perchlorates, where our DFT code's match a calculation with all the electrons."}, "notes": ["Sites are numbered by element in the order of the structure's list, and are given only where an element's atoms differ by 0.05 e or more.", "A Bader charge is not an oxidation state: in a salt it's usually smaller, and in an alloy it also counts how the atoms share the space.", "Our own script averages the atoms' charges, and gives any maximum of the density on a bond between two like atoms of a non-metal or metalloid to those atoms.", "The remaining notes are on the crystal's structure and ground state.", "In our tests on oxides, the gap in r²SCAN with a U missed measured ones by 0.5 eV on average, and was about as often too wide as too narrow.", "r²SCAN+U can choose the wrong magnetic order, or give one to a crystal that really has none."], "values": {"mean_charges_e": {"Na": 0.86, "Fe": 1.71, "O": -1.4}, "charges_of_unlike_sites_e": {"O1": -1.41, "O2": -1.41, "O3": -1.42, "O4": -1.42, "O5": -1.38, "O6": -1.37, "O7": -1.37, "O8": -1.38}, "mean_basin_volumes_Å3": {"Na": 8.9, "Fe": 10.2, "O": 18.6}}, "structure": {"cell": {"a": 5.92, "b": 8.257, "c": 11.312, "alpha": 68.72, "beta": 78.6, "gamma": 70.65}, "sites": [["Na", "2i", 0.0037, 0.4377, 0.2811], ["Na", "2i", 0.0431, 0.9361, 0.7776], ["Na", "2i", 0.122, 0.6414, 0.4343], ["Na", "2i", 0.1923, 0.1367, 0.9541], ["Na", "2i", 0.2226, 0.0681, 0.4719], ["Na", "2i", 0.2304, 0.5458, 0.9508], ["Na", "2i", 0.3724, 0.2208, 0.6652], ["Fe", "2i", 0.3148, 0.7393, 0.1481], ["Fe", "2i", 0.4416, 0.154, 0.153], ["Fe", "2i", 0.4553, 0.6887, 0.6384], ["O", "2i", 0.009, 0.7517, 0.2279], ["O", "2i", 0.1427, 0.3105, 0.1153], ["O", "2i", 0.1745, 0.782, 0.5592], ["O", "2i", 0.2614, 0.3442, 0.4645], ["O", "2i", 0.2974, 0.7952, 0.9702], ["O", "2i", 0.4049, 0.9333, 0.1572], ["O", "2i", 0.4424, 0.4699, 0.7759], ["O", "2i", 0.4513, 0.8917, 0.6892]], "relaxed_in": "r²SCAN+U (U = 2.5 eV on Fe)", "starting_structure": "a measured one from the Crystallography Open Database"}, "ground_state": {"method": "r²SCAN+U", "program": "our DFT code", "energy_above_hull_meV_per_atom": 1, "magnetic_order": "antiferromagnetic"}, "run_times": {"this_property": ["Our DFT code, r²SCAN+U single point with Bader charges (72 atoms, 48 k-points, spin-polarised): 4.9 min on 16 vCPUs (AMD EPYC)."]}}